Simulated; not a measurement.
{"formula": "Sc2HfRh3", "space_group": "P4/mmm", "property": "orbital make-up of the electronic states", "method": {"name": "r²SCAN, with Löwdin's projections of the states", "program": "our DFT code", "known_error": "In our tests on 61 crystals, our DFT code and VASP agreed within 0.05 eV on a centre and 1 point on a share nine times in ten, but another choice of orbitals often changes a share by 10 to 60% of itself, and typically moves a centre by 0.1 eV, or by 0.3 for an early metal's d and 0.7 for a metal's p."}, "notes": ["Our DFT code projects the states on free atoms' orbitals, made orthogonal by Löwdin's method, and our own script averages over energy, so counts and shares are approximate.", "A shell's centre is the mean energy of the middle 80% of its filled states, over all its element's atoms, and its marks are the means around their 10% and 90% points. Its count includes its share of the bonds, so a formally empty shell has one too.", "Energies are from the Fermi level, and states are counted down to −12 eV, or −17 for Sc 3d and Hf 5d. A shell may have gaps between its marks, so its centre is a mean and needn't be a level. Weight in a distant band can pull a mark far out, and the centre too.", "Densities of states are of both spins, and are converged to about 5%, except beside narrow peaks and in dips. Those at the Fermi level are averaged over about 0.1 eV, so beside a steep edge they take in its tail.", "The rest of the states lies in shells that aren't named, such as most elements' outer s, or in no orbital, as between the atoms. Most metals' empty p shells aren't projected on, so their neighbours' counts and shares take in part of that weight.", "The d shell of Sc is wide enough to take in part of the neighbours' states, so its weight in the filled states and at the Fermi level can be too high.", "These states are calculated without spin–orbit coupling, which would split Hf 5d."], "structure": {"cell": {"a": 3.234, "c": 9.684}, "sites": [["Sc", "2g", 0, 0, 0.3367], ["Hf", "1a", 0, 0, 0], ["Rh", "1d", 0.5, 0.5, 0.5], ["Rh", "2h", 0.5, 0.5, 0.1621]], "relaxed_in": "r²SCAN", "starting_structure": "a calculated one from the Alexandria database"}, "values": {"filled_shells": {"Sc 3d": {"electrons_per_atom": 1.8, "centre_eV": -2.85, "lower_mark_eV": -4.5, "upper_mark_eV": -0.8}, "Hf 5d": {"electrons_per_atom": 2.9, "centre_eV": -3.49, "lower_mark_eV": -5.0, "upper_mark_eV": -1.0}, "Rh 4d": {"electrons_per_atom": 8.4, "centre_eV": -3.24, "lower_mark_eV": -4.5, "upper_mark_eV": -1.9}}, "states_at_the_fermi_level_per_eV_per_atom": 0.66, "mean_states_per_eV_per_atom_in_ranges_from_the_fermi_level": {"−1.5 to 0 eV": 0.34, "−0.3 to 0 eV": 0.46, "0 to 0.3 eV": 0.83, "0 to 1.5 eV": 1.04}, "shares_at_the_fermi_level_percent": {"Rh 4d": 44, "Sc 3d": 24, "Hf 5d": 15, "the rest": 18}, "states_at_the_fermi_level_per_eV_per_atom_of_its_element": {"Sc 3d": 0.47, "Hf 5d": 0.58, "Rh 4d": 0.57}}, "ground_state": {"method": "r²SCAN", "program": "our DFT code", "energy_above_hull_meV_per_atom": 11, "magnetic_order": "none"}, "notes_on_the_results": {"notes": ["Within 1.5 eV of the Fermi level the density of states, per eV and atom and averaged over about 0.1 eV, is highest (1.59) at the upper end of that range. Within 1.5 eV of the Fermi level it is lowest (0.22) at −0.70 eV."]}, "run_times": {"this_property": ["Our DFT code, r²SCAN single point with density of states (6 atoms, 484 k-points, 2,800-point k-mesh for the density of states): 31 s on 4 vCPUs (AMD EPYC)."]}}